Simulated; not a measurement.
{"material": "amorphous Hf₀.₅Si₀.₅O₁.₄₅N₀.₃₆ on Si", "family": "amorphous insulators on silicon, germanium and other cubic channels", "design": {"channel": "Si", "host": "Hf", "guest": "Si", "share": 0.5, "nitrogen": 0.2}, "what": "one periodic stack of amorphous Hf₀.₅Si₀.₅O₁.₄₅N₀.₃₆ and Si(001), with two interfaces", "formula": "Hf21N18O73Si109", "method": "A stack is periodic, with two abrupt interfaces on Si(001), and has no native oxide, interlayer, hydrogen or fixed charge. The insulator has just enough extra anions to take the electrons of the faces' cut bonds. The insulator was melted and quenched between the faces by the learned potential PET-MAD, with every mass set to 25 u, under restraints that keep the channel whole, its back bonds free of anions, the anions apart and the film unpolarised. Then r²SCAN relaxed it for up to about eight steps at one k-point, with the channel's inner planes held, and lined up the two sides by the potentials at their atoms. The insulator's edges are medians over 6 cells of the glass alone, which PET-MAD quenched and r²SCAN relaxed. They are from PBE0 with 1/ε∞ of exact exchange, in one snapshot of PET-MAD's zero-point and 300 K vibrations. The channel's edges are HSE06's at r²SCAN's lattice, with the valence edge raised as spin–orbit coupling raises r²SCAN's. The code is our DFT code, but for the channel's lattice and spin–orbit shift and the glass's ε∞, which are VASP's.", "check_against_measurements": {"summary": "This method failed its check, against internal photoemission from one group on 12 channels and photoemission from seven groups on silicon. Between channels, a change in the insulator's conduction edge over the channel's valence edge was 0.68 eV off (root mean square), where 0.5 was allowed and predicting no change gives 0.70. A change of insulator was 0.69 eV off for electrons, against 0.64, and 0.87 for holes, against 0.92. Without silica, both were about twice as far off as predicting no change. Against internal photoemission, the conduction edges of insulators other than silica lay 0.5 eV too low on silicon, on average, and 0.5 eV too high on germanium. Barriers for holes were 0.7 eV too high on average, and Al₂O₃'s and HfO₂'s on silicon 0.9 to 2.3 eV too high. Nine of the alloy channels weren't compared, SiGe among them. The channel's gap, which the barrier for electrons subtracts, is unchecked, as are the density, the permittivity and the bonds.", "properties": {}}, "caveats": ["The potential feels no long-range field, and it sets where the ions near the interface end up, and so the interface's dipole. Melting eight pairs again in r²SCAN moved their mean barriers by up to 0.7 eV, and the standard errors leave that out.", "A stack has a gap if r²SCAN gives it over 0.3 eV at its one k-point. The others are averaged in, and the mean is unsound if they are the majority.", "By our own rule, a cell is partly crystallised if its cations' strongest Bragg peak is over half a perfect crystal's. Glassy ones have 0.15 to 0.4 of it, and some lie between.", "The hybrid's gaps of these glasses can miss those of real films by about 2 eV either way. Silica's is 9.9 eV against a measured 8.9 (Afanas'ev and Stesmans, 2000)."], "against_photoemission": "This very pair wasn't compared. In the check's Si₀.₅₇Hf₀.₄₃O₁.₂₆N₀.₄₉ on Si, the insulator's conduction edge over the channel's valence edge is 0.38 eV above one group's measured value, and the barrier for holes is 0.60 eV above one group's measured value. Nitrogen moves the valence edge, and this design may miss by another amount.", "this_stack": {"electron_barrier_ev": 2.093, "hole_barrier_ev": 2.591, "r2scan_gap_at_one_k_point_ev": 0.768}, "mean_of_all_stacks": {"electron_barrier_ev": 1.778, "hole_barrier_ev": 2.904, "percent_with_a_gap": 80.0}, "partly_crystallised": false, "strongest_bragg_peak_of_the_cations": 0.226, "mean_atom_of_the_channel_faces": {"bonds_to_insulator_anions": 1.938, "bonds_to_insulator_cations": 0.0, "bonds_along_the_face": 0.0, "share_with_under_four_bonds": 0.062}, "largest_force_left_ev_angstrom": 0.074, "quench_ps": 13.8, "structure_from_learned_potential": {"lattice_angstrom": [[10.88, 0.0, 0.0], [0.0, 10.88, 0.0], [0.0, 0.0, 31.277]], "sites_fractional": [["Si", 0.0263, 0.0205, 0.4365], ["Si", 0.2441, 0.2141, 0.4364], ["Si", 0.9762, 0.4678, 0.4189], ["Si", 0.2858, 0.7926, 0.4375], ["Si", 0.4891, 0.9974, 0.4252], ["Si", 0.7683, 0.2822, 0.4435], ["Si", 0.5339, 0.5178, 0.4351], ["Si", 0.7334, 0.736, 0.4392], ["Si", 0.1445, 0.3689, 0.3929], ["Si", 0.3687, 0.1242, 0.3838], ["Si", 0.13, 0.8777, 0.3932], ["Si", 0.3822, 0.6309, 0.3961], ["Si", 0.6334, 0.3754, 0.392], ["Si", 0.871, 0.1279, 0.3983], ["Si", 0.6334, 0.8742, 0.391], ["Si", 0.874, 0.6343, 0.3915], ["Si", 0.9994, 0.2489, 0.3507], ["Si", 0.2448, 0.9963, 0.3449], ["Si", 0.0045, 0.7536, 0.3489], ["Si", 0.2567, 0.5069, 0.35], ["Si", 0.5036, 0.2545, 0.3477], ["Si", 0.7555, 0.0047, 0.3496], ["Si", 0.5022, 0.751, 0.3485], ["Si", 0.7524, 0.5014, 0.3475], ["Si", 0.125, 0.125, 0.3044], ["Si", 0.375, 0.375, 0.3044], ["Si", 0.125, 0.625, 0.3044], ["Si", 0.375, 0.875, 0.3044], ["Si", 0.625, 0.125, 0.3044], ["Si", 0.875, 0.375, 0.3044], ["Si", 0.625, 0.625, 0.3044], ["Si", 0.875, 0.875, 0.3044], ["Si", 0.0, 0.0, 0.2609], ["Si", 0.25, 0.25, 0.2609], ["Si", 0.0, 0.5, 0.2609], ["Si", 0.25, 0.75, 0.2609], ["Si", 0.5, 0.0, 0.2609], ["Si", 0.75, 0.25, 0.2609], ["Si", 0.5, 0.5, 0.2609], ["Si", 0.75, 0.75, 0.2609], ["Si", 0.125, 0.375, 0.2174], ["Si", 0.375, 0.125, 0.2174], ["Si", 0.125, 0.875, 0.2174], ["Si", 0.375, 0.625, 0.2174], ["Si", 0.625, 0.375, 0.2174], ["Si", 0.875, 0.125, 0.2174], ["Si", 0.625, 0.875, 0.2174], ["Si", 0.875, 0.625, 0.2174], ["Si", 0.0, 0.25, 0.1739], ["Si", 0.25, 0.0, 0.1739], ["Si", 0.0, 0.75, 0.1739], ["Si", 0.25, 0.5, 0.1739], ["Si", 0.5, 0.25, 0.1739], ["Si", 0.75, 0.0, 0.1739], ["Si", 0.5, 0.75, 0.1739], ["Si", 0.75, 0.5, 0.1739], ["Si", 0.125, 0.125, 0.1304], ["Si", 0.375, 0.375, 0.1304], ["Si", 0.125, 0.625, 0.1304], ["Si", 0.375, 0.875, 0.1304], ["Si", 0.625, 0.125, 0.1304], ["Si", 0.875, 0.375, 0.1304], ["Si", 0.625, 0.625, 0.1304], ["Si", 0.875, 0.875, 0.1304], ["Si", 0.0002, 0.9984, 0.0882], ["Si", 0.252, 0.2494, 0.0867], ["Si", 0.997, 0.5, 0.0879], ["Si", 0.2456, 0.7594, 0.0861], ["Si", 0.4991, 0.9931, 0.0842], ["Si", 0.7501, 0.2489, 0.0892], ["Si", 0.5005, 0.5018, 0.0851], ["Si", 0.7506, 0.7428, 0.0841], ["Si", 0.1263, 0.3799, 0.0461], ["Si", 0.3674, 0.1204, 0.0411], ["Si", 0.1101, 0.8758, 0.0402], ["Si", 0.3727, 0.6365, 0.0442], ["Si", 0.6266, 0.3645, 0.0442], ["Si", 0.8733, 0.121, 0.0471], ["Si", 0.6259, 0.8637, 0.0386], ["Si", 0.8708, 0.6079, 0.04], ["Si", 0.9921, 0.2562, 0.0074], ["Si", 0.2004, 0.0374, 0.9992], ["Si", 0.0147, 0.7154, 0.9989], ["Si", 0.2278, 0.5299, 0.0048], ["Si", 0.5281, 0.2143, 0.0024], ["Si", 0.7412, 0.0123, 0.0014], ["Si", 0.4863, 0.7527, 0.9923], ["Si", 0.7734, 0.4456, 0.9963], ["O", 0.0763, 0.6764, 0.8752], ["N", 0.1348, 0.6343, 0.9849], ["O", 0.759, 0.7205, 0.6588], ["O", 0.5747, 0.7937, 0.8433], ["N", 0.4886, 0.4386, 0.4781], ["O", 0.3397, 0.4511, 0.5455], ["O", 0.9864, 0.2332, 0.9007], ["Hf", 0.587, 0.0962, 0.6107], ["Si", 0.575, 0.5366, 0.928], ["N", 0.9741, 0.7823, 0.7131], ["Hf", 0.8508, 0.3013, 0.8634], ["O", 0.3586, 0.9703, 0.8047], ["Hf", 0.2718, 0.1951, 0.6549], ["O", 0.554, 0.9829, 0.698], ["O", 0.5894, 0.3398, 0.7557], ["N", 0.4963, 0.136, 0.5515], ["Hf", 0.0532, 0.4155, 0.6474], ["O", 0.3569, 0.3156, 0.6175], ["O", 0.6923, 0.4719, 0.9523], ["Si", 0.9364, 0.2065, 0.7676], ["Si", 0.2755, 0.5564, 0.8013], ["Hf", 0.805, 0.5339, 0.6692], ["Si", 0.3227, 0.4453, 0.5967], ["Si", 0.7297, 0.3906, 0.7596], ["O", 0.895, 0.1911, 0.8169], ["O", 0.9418, 0.9995, 0.6559], ["O", 0.9759, 0.0792, 0.7447], ["O", 0.636, 0.6259, 0.4486], ["O", 0.2369, 0.1028, 0.552], ["O", 0.7932, 0.6829, 0.8295], ["O", 0.9387, 0.2252, 0.5355], ["O", 0.1802, 0.058, 0.8583], ["N", 0.2984, 0.8546, 0.876], ["O", 0.333, 0.2414, 0.476], ["Hf", 0.4135, 0.7825, 0.8118], ["Si", 0.4547, 0.521, 0.5213], ["Hf", 0.8796, 0.7767, 0.7699], ["Si", 0.8726, 0.8681, 0.9281], ["Hf", 0.0559, 0.9594, 0.7064], ["O", 0.597, 0.6966, 0.6], ["O", 0.9491, 0.6041, 0.7819], ["O", 0.8853, 0.383, 0.4469], ["O", 0.016, 0.4784, 0.7083], ["N", 0.9491, 0.4733, 0.8603], ["N", 0.7113, 0.2645, 0.4938], ["Hf", 0.9382, 0.1394, 0.6149], ["Si", 0.1211, 0.3988, 0.7352], ["N", 0.8763, 0.3408, 0.6461], ["Hf", 0.1359, 0.6762, 0.735], ["N", 0.75, 0.4383, 0.812], ["N", 0.4208, 0.0496, 0.8925], ["O", 0.5379, 0.652, 0.9577], ["O", 0.2051, 0.6248, 0.6821], ["Si", 0.6894, 0.7263, 0.8649], ["Si", 0.0937, 0.528, 0.8734], ["Hf", 0.1413, 0.1593, 0.9108], ["O", 0.3772, 0.9059, 0.5453], ["O", 0.6125, 0.0653, 0.7678], ["N", 0.46, 0.4522, 0.9027], ["O", 0.4193, 0.5504, 0.6176], ["O", 0.4859, 0.2599, 0.9565], ["N", 0.6334, 0.2169, 0.6605], ["O", 0.0555, 0.2984, 0.7659], ["O", 0.9282, 0.766, 0.9596], ["Si", 0.3086, 0.4215, 0.9226], ["O", 0.639, 0.591, 0.8827], ["Si", 0.3226, 0.003, 0.8522], ["O", 0.9618, 0.5885, 0.6372], ["O", 0.5462, 0.0941, 0.4586], ["O", 0.7219, 0.851, 0.7531], ["Si", 0.3565, 0.929, 0.9218], ["O", 0.7643, 0.0437, 0.5276], ["Hf", 0.5627, 0.1832, 0.7205], ["O", 0.1198, 0.8212, 0.6348], ["Si", 0.7262, 0.3129, 0.6306], ["Si", 0.5685, 0.551, 0.6027], ["Hf", 0.9496, 0.7743, 0.6395], ["O", 0.7511, 0.5067, 0.7281], ["O", 0.7614, 0.8055, 0.9002], ["O", 0.3883, 0.1542, 0.7047], ["O", 0.3816, 0.8212, 0.6567], ["O", 0.0971, 0.1538, 0.9795], ["O", 0.422, 0.8572, 0.9605], ["Si", 0.6013, 0.9318, 0.7451], ["Si", 0.7043, 0.7906, 0.6142], ["O", 0.8104, 0.9765, 0.9565], ["Si", 0.371, 0.0481, 0.5641], ["O", 0.1784, 0.3264, 0.6921], ["O", 0.3882, 0.0603, 0.6183], ["O", 0.2035, 0.035, 0.6786], ["O", 0.2023, 0.4916, 0.8399], ["Hf", 0.5099, 0.2353, 0.4963], ["O", 0.1677, 0.4755, 0.9149], ["N", 0.4286, 0.581, 0.8098], ["O", 0.8184, 0.2751, 0.7447], ["O", 0.4326, 0.6696, 0.5163], ["O", 0.6482, 0.9281, 0.6168], ["O", 0.8865, 0.3458, 0.9836], ["O", 0.9958, 0.9655, 0.4865], ["O", 0.2486, 0.7123, 0.5674], ["O", 0.2357, 0.0014, 0.9475], ["Hf", 0.5421, 0.4528, 0.8345], ["O", 0.6796, 0.2675, 0.884], ["O", 0.6326, 0.1105, 0.9904], ["O", 0.9867, 0.0146, 0.5683], ["N", 0.6691, 0.4639, 0.6307], ["O", 0.238, 0.7782, 0.4868], ["O", 0.985, 0.9217, 0.8991], ["O", 0.1879, 0.4916, 0.6103], ["Hf", 0.2634, 0.7088, 0.6307], ["O", 0.3209, 0.4502, 0.9732], ["Si", 0.867, 0.5446, 0.8211], ["Hf", 0.3614, 0.9391, 0.701], ["Hf", 0.862, 0.8972, 0.5299], ["O", 0.7927, 0.7931, 0.4821], ["O", 0.3942, 0.8952, 0.445], ["N", 0.1233, 0.1321, 0.4562], ["Hf", 0.0807, 0.1109, 0.5219], ["Si", 0.3261, 0.7705, 0.5296], ["O", 0.4615, 0.2956, 0.8363], ["O", 0.2325, 0.7083, 0.7979], ["O", 0.4779, 0.8423, 0.7535], ["O", 0.0033, 0.8607, 0.8045], ["O", 0.2836, 0.2755, 0.9091], ["N", 0.8381, 0.8015, 0.5857], ["O", 0.0969, 0.2286, 0.6227], ["Hf", 0.1009, 0.8433, 0.8574], ["Hf", 0.501, 0.2293, 0.8942], ["N", 0.2131, 0.5022, 0.7567], ["Si", 0.7878, 0.1928, 0.5339], ["O", 0.2118, 0.8526, 0.7289], ["N", 0.7477, 0.2072, 0.5878], ["O", 0.5693, 0.499, 0.5544]]}, "structure_after_r2scan": {"lattice_angstrom": [[10.88, 0.0, 0.0], [0.0, 10.88, 0.0], [0.0, 0.0, 31.277]], "sites_fractional": [["Si", 0.0277, 0.0188, 0.4358], ["Si", 0.2446, 0.212, 0.4365], ["Si", 0.9755, 0.4646, 0.4185], ["Si", 0.2874, 0.7903, 0.4351], ["Si", 0.4899, 0.9946, 0.4245], ["Si", 0.7694, 0.2797, 0.4427], ["Si", 0.5342, 0.5164, 0.4334], ["Si", 0.7336, 0.7319, 0.4378], ["Si", 0.1476, 0.3688, 0.3939], ["Si", 0.3697, 0.1227, 0.384], ["Si", 0.1301, 0.876, 0.3925], ["Si", 0.3834, 0.6293, 0.3952], ["Si", 0.6338, 0.3727, 0.3914], ["Si", 0.8718, 0.1256, 0.3983], ["Si", 0.6349, 0.8728, 0.391], ["Si", 0.8746, 0.6318, 0.3907], ["Si", 0.9993, 0.2488, 0.351], ["Si", 0.2453, 0.9964, 0.3447], ["Si", 0.0041, 0.7527, 0.3481], ["Si", 0.2566, 0.5063, 0.3495], ["Si", 0.5027, 0.2533, 0.3473], ["Si", 0.7552, 0.004, 0.3491], ["Si", 0.5026, 0.7515, 0.3481], ["Si", 0.7517, 0.4995, 0.3469], ["Si", 0.125, 0.125, 0.3044], ["Si", 0.375, 0.375, 0.3044], ["Si", 0.125, 0.625, 0.3044], ["Si", 0.375, 0.875, 0.3044], ["Si", 0.625, 0.125, 0.3044], ["Si", 0.875, 0.375, 0.3044], ["Si", 0.625, 0.625, 0.3044], ["Si", 0.875, 0.875, 0.3044], ["Si", 0.0, 0.0, 0.2609], ["Si", 0.25, 0.25, 0.2609], ["Si", 0.0, 0.5, 0.2609], ["Si", 0.25, 0.75, 0.2609], ["Si", 0.5, 0.0, 0.2609], ["Si", 0.75, 0.25, 0.2609], ["Si", 0.5, 0.5, 0.2609], ["Si", 0.75, 0.75, 0.2609], ["Si", 0.125, 0.375, 0.2174], ["Si", 0.375, 0.125, 0.2174], ["Si", 0.125, 0.875, 0.2174], ["Si", 0.375, 0.625, 0.2174], ["Si", 0.625, 0.375, 0.2174], ["Si", 0.875, 0.125, 0.2174], ["Si", 0.625, 0.875, 0.2174], ["Si", 0.875, 0.625, 0.2174], ["Si", 0.0, 0.25, 0.1739], ["Si", 0.25, 0.0, 0.1739], ["Si", 0.0, 0.75, 0.1739], ["Si", 0.25, 0.5, 0.1739], ["Si", 0.5, 0.25, 0.1739], ["Si", 0.75, 0.0, 0.1739], ["Si", 0.5, 0.75, 0.1739], ["Si", 0.75, 0.5, 0.1739], ["Si", 0.125, 0.125, 0.1304], ["Si", 0.375, 0.375, 0.1304], ["Si", 0.125, 0.625, 0.1304], ["Si", 0.375, 0.875, 0.1304], ["Si", 0.625, 0.125, 0.1304], ["Si", 0.875, 0.375, 0.1304], ["Si", 0.625, 0.625, 0.1304], ["Si", 0.875, 0.875, 0.1304], ["Si", 0.9995, 0.999, 0.0883], ["Si", 0.2507, 0.2505, 0.0871], ["Si", 0.9955, 0.5007, 0.088], ["Si", 0.2447, 0.7608, 0.0861], ["Si", 0.4974, 0.9944, 0.0845], ["Si", 0.7489, 0.2502, 0.0894], ["Si", 0.4999, 0.5037, 0.0855], ["Si", 0.7499, 0.7434, 0.0844], ["Si", 0.1264, 0.3818, 0.0465], ["Si", 0.366, 0.1221, 0.0411], ["Si", 0.1075, 0.8764, 0.0399], ["Si", 0.3719, 0.6372, 0.0444], ["Si", 0.6244, 0.366, 0.0445], ["Si", 0.8719, 0.1221, 0.0477], ["Si", 0.6247, 0.8656, 0.0393], ["Si", 0.869, 0.6097, 0.0401], ["Si", 0.9903, 0.2587, 0.009], ["Si", 0.1977, 0.0396, 0.0002], ["Si", 0.0124, 0.7163, 0.9986], ["Si", 0.2261, 0.5327, 0.005], ["Si", 0.5269, 0.2157, 0.0028], ["Si", 0.7388, 0.0151, 0.0024], ["Si", 0.4849, 0.7558, 0.9938], ["Si", 0.7728, 0.4469, 0.9978], ["O", 0.0741, 0.6836, 0.8734], ["N", 0.1313, 0.634, 0.9842], ["O", 0.7512, 0.7168, 0.6568], ["O", 0.5724, 0.7953, 0.8427], ["N", 0.4866, 0.4344, 0.4756], ["O", 0.3309, 0.4498, 0.5422], ["O", 0.9895, 0.2383, 0.9021], ["Hf", 0.5834, 0.0884, 0.6107], ["Si", 0.576, 0.5408, 0.9297], ["N", 0.9731, 0.7841, 0.7125], ["Hf", 0.8537, 0.3031, 0.865], ["O", 0.359, 0.9742, 0.8059], ["Hf", 0.266, 0.1952, 0.653], ["O", 0.5497, 0.9772, 0.694], ["O", 0.5935, 0.3338, 0.7531], ["N", 0.4943, 0.1298, 0.5513], ["Hf", 0.0478, 0.417, 0.6471], ["O", 0.3495, 0.3091, 0.6131], ["O", 0.6941, 0.476, 0.9532], ["Si", 0.9447, 0.2121, 0.7685], ["Si", 0.2753, 0.5598, 0.7996], ["Hf", 0.7969, 0.5325, 0.6679], ["Si", 0.3159, 0.4405, 0.5934], ["Si", 0.7302, 0.3911, 0.7594], ["O", 0.9041, 0.1974, 0.818], ["O", 0.9406, 0.996, 0.6548], ["O", 0.9791, 0.0844, 0.7445], ["O", 0.6356, 0.6229, 0.4483], ["O", 0.2353, 0.0955, 0.5523], ["O", 0.79, 0.6859, 0.8301], ["O", 0.9375, 0.2188, 0.5366], ["O", 0.1789, 0.0622, 0.8588], ["N", 0.2951, 0.8581, 0.877], ["O", 0.333, 0.2368, 0.4766], ["Hf", 0.412, 0.7873, 0.8106], ["Si", 0.4501, 0.515, 0.5188], ["Hf", 0.8771, 0.7772, 0.769], ["Si", 0.8689, 0.8703, 0.9289], ["Hf", 0.0547, 0.9621, 0.7061], ["O", 0.5945, 0.6869, 0.5964], ["O", 0.9436, 0.605, 0.7817], ["O", 0.8857, 0.3812, 0.4471], ["O", 0.017, 0.4766, 0.7087], ["N", 0.9461, 0.4785, 0.8609], ["N", 0.7118, 0.261, 0.4929], ["Hf", 0.9356, 0.136, 0.6129], ["Si", 0.1265, 0.3999, 0.734], ["N", 0.8721, 0.3413, 0.6451], ["Hf", 0.1372, 0.678, 0.7324], ["N", 0.7456, 0.4417, 0.812], ["N", 0.4187, 0.0525, 0.894], ["O", 0.5392, 0.6567, 0.959], ["O", 0.1988, 0.6215, 0.6795], ["Si", 0.6869, 0.7304, 0.8654], ["Si", 0.0919, 0.535, 0.8721], ["Hf", 0.1442, 0.1633, 0.9119], ["O", 0.3751, 0.8991, 0.5436], ["O", 0.6109, 0.0595, 0.7641], ["N", 0.4607, 0.4588, 0.904], ["O", 0.4135, 0.5434, 0.615], ["O", 0.4854, 0.2643, 0.957], ["N", 0.634, 0.2102, 0.6597], ["O", 0.0671, 0.2993, 0.7662], ["O", 0.9258, 0.7656, 0.9588], ["Si", 0.3096, 0.4269, 0.9226], ["O", 0.6395, 0.5954, 0.8842], ["Si", 0.3213, 0.0051, 0.8535], ["O", 0.956, 0.5877, 0.6379], ["O", 0.5447, 0.0902, 0.4589], ["O", 0.7174, 0.8447, 0.7499], ["Si", 0.3532, 0.9308, 0.9229], ["O", 0.7649, 0.0389, 0.526], ["Hf", 0.5582, 0.1808, 0.7189], ["O", 0.1145, 0.813, 0.6299], ["Si", 0.7235, 0.3081, 0.6295], ["Si", 0.5632, 0.5421, 0.6004], ["Hf", 0.9445, 0.7765, 0.639], ["O", 0.7472, 0.507, 0.7273], ["O", 0.7561, 0.812, 0.9006], ["O", 0.3845, 0.1535, 0.7018], ["O", 0.3766, 0.8097, 0.6526], ["O", 0.0968, 0.1566, 0.9808], ["O", 0.4181, 0.8593, 0.9619], ["Si", 0.5971, 0.9262, 0.7414], ["Si", 0.6994, 0.7829, 0.6113], ["O", 0.8088, 0.9782, 0.9578], ["Si", 0.37, 0.0403, 0.5633], ["O", 0.1797, 0.3272, 0.6904], ["O", 0.3867, 0.0512, 0.6179], ["O", 0.1985, 0.0323, 0.6743], ["O", 0.1921, 0.4974, 0.836], ["Hf", 0.5098, 0.231, 0.4961], ["O", 0.1732, 0.4858, 0.9124], ["N", 0.4269, 0.5829, 0.811], ["O", 0.8283, 0.2826, 0.746], ["O", 0.4328, 0.6645, 0.5146], ["O", 0.6409, 0.9192, 0.6139], ["O", 0.8859, 0.3481, 0.9843], ["O", 0.9972, 0.9621, 0.4855], ["O", 0.2437, 0.7049, 0.5637], ["O", 0.2325, 0.0043, 0.9483], ["Hf", 0.5413, 0.4597, 0.8369], ["O", 0.6826, 0.2665, 0.8853], ["O", 0.6309, 0.1122, 0.9896], ["O", 0.9865, 0.0081, 0.5675], ["N", 0.6624, 0.4576, 0.6296], ["O", 0.2374, 0.7707, 0.484], ["O", 0.9784, 0.9254, 0.8989], ["O", 0.1824, 0.4889, 0.6081], ["Hf", 0.2568, 0.6991, 0.6268], ["O", 0.3174, 0.4521, 0.9732], ["Si", 0.8629, 0.5476, 0.8215], ["Hf", 0.3582, 0.9358, 0.6939], ["Hf", 0.8625, 0.8929, 0.5284], ["O", 0.7936, 0.7895, 0.4807], ["O", 0.394, 0.8934, 0.4445], ["N", 0.1228, 0.1304, 0.4558], ["Hf", 0.0805, 0.1056, 0.5213], ["Si", 0.3246, 0.7641, 0.527], ["O", 0.4636, 0.3018, 0.8382], ["O", 0.2358, 0.7116, 0.7948], ["O", 0.4723, 0.8417, 0.7516], ["O", 0.9997, 0.8632, 0.8038], ["O", 0.2834, 0.2811, 0.909], ["N", 0.8345, 0.7976, 0.5843], ["O", 0.0905, 0.2273, 0.6224], ["Hf", 0.0955, 0.852, 0.8574], ["Hf", 0.5033, 0.2301, 0.8953], ["N", 0.2201, 0.5056, 0.7538], ["Si", 0.7857, 0.1881, 0.5332], ["O", 0.2111, 0.8546, 0.7256], ["N", 0.7439, 0.2016, 0.587], ["O", 0.5614, 0.4853, 0.5528]]}, "definitions": "The barrier for holes is the channel's valence edge less the insulator's, and that for electrons is the insulator's conduction edge less the channel's. By our own rule, the glass's valence edge passes over one filled level for every 20 anions, which in oxides usually puts it 0.2 to 0.7 eV under the highest, and with nitrogen can put it further. Its conduction edge passes over up to as many empty levels that are spread over fewer than ten atoms.", "run_times": ["r²SCAN and HSE06 on the channel's crystal in our DFT code (8 atoms): 26 s on 16 vCPUs (Intel Xeon).", "melt, quench and vibrations of the glass with PET-MAD, 6 runs (107 atoms): 2,197 to 2,683 s each on 4 vCPUs (AMD EPYC).", "r²SCAN relaxation of the glass in our DFT code, 6 runs (107 atoms): 166 to 1,080 s each on 16 vCPUs (AMD EPYC, Intel Xeon).", "levels of the glass in our DFT code, once with HSE06 and twice with dielectric-dependent PBE0, 6 runs (107 atoms): 377 to 903 s each on 16 vCPUs (AMD EPYC, Intel Xeon).", "melt and quench of the insulator on the channel with PET-MAD, 10 runs (221 atoms): 871 to 4,599 s each on 16 vCPUs (AMD EPYC).", "r²SCAN relaxation of the stack in our DFT code, 10 runs (221 atoms): 162 to 414 s each on 16 vCPUs (AMD EPYC, Intel Xeon)."]}